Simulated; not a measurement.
{"formula": "La2Y3Rh2", "space_group": "C2/m", "property": "electric field gradients and quadrupole couplings", "method": {"name": "r²SCAN", "program": "dft", "known_error": "In our tests on 74 crystals, none a known magnet or with a U, 83 quadrupole couplings lay typically 10% from the measured ones, but small ones can be far off, and in four salts with nearly degenerate d orbitals Fe's Mössbauer splittings were mostly 1.6 to 3 times too large."}, "notes": ["The gradients are for atoms at rest. Vzz is the tensor's principal value of largest size. A coupling is the size of eQVzz/h, for the isotope's tabulated quadrupole moment Q (Stone, IAEA, INDC(NDS)-0833, 2021). A site's number counts its element's sites in the structure's order.", "The gradients are those of the magnetic state, whose order, uneven filling of the orbitals or slight distortion can give a site a gradient or an asymmetry that the structure's symmetry forbids. Where it makes a site's atoms differ, the largest is given. An NQR line leaves out the hyperfine field of that order, which would split it."], "caution": "Some of these results are doubtful; see the notes after them.", "structure": {"cell": {"a": 12.432, "b": 3.806, "c": 9.263, "beta": 115.46}, "sites": [["La", "4i", 0.3286, 0, 0.1978], ["Y", "2a", 0, 0, 0], ["Y", "4i", 0.1173, 0, 0.4198], ["Rh", "4i", 0.3206, 0, 0.7552]], "relaxed_in": "r²SCAN", "starting_structure": "a calculated one from the Alexandria database"}, "values": {"sites": {"La": {"Vzz_1e21_V_per_m2": -5.03, "asymmetry": 0.08, "Vzz_axis": "at 49° to its shortest bond (to Rh)", "isotope": "139La", "quadrupole_coupling_size_MHz": 25.1, "highest_NQR_line_MHz": 5.36}, "Y1": {"Vzz_1e21_V_per_m2": 8.46, "asymmetry": 0.46}, "Y2": {"Vzz_1e21_V_per_m2": -2.68, "asymmetry": 0.48}, "Rh": {"Vzz_1e21_V_per_m2": -11.1, "asymmetry": 0.51}}}, "ground_state": {"method": "r²SCAN", "program": "dft", "energy_above_hull_meV_per_atom": 15, "magnetic_order": "ferromagnetic", "kind_of_order_is_decided_in_this_method": false}, "notes_on_the_results": {"notes": ["At Y1, Y2 and Rh, a coarser mesh of k-points may change the gradient by up to a quarter, or by 0.04 × 10²¹ V/m² where it is small.", "The remaining notes are on the crystal's structure and ground state.", "The magnetic order is undecided, since a rougher run with opposed spins, which are slight within the atomic spheres, ended near or below parallel spins and wasn't followed up. DFT often gives a metal weak moments that the real one lacks, so this one's may not be real."]}, "run_times": {"this_property": ["r²SCAN single point with electric field gradients, 2 runs (7 atoms, spin-polarised): 92 s (972 k-points) and 3.2 min (2,100 k-points) on 16 vCPUs (AMD EPYC)."]}}